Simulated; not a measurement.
{"formula": "Ba3Hg10In", "space_group": "Immm", "property": "relaxed structure and formation energy", "method": {"name": "r²SCAN", "program": "our DFT code", "known_error": "On alloys and other crystals with few anions or none in our tests, it missed measured formation enthalpies by 0.05 eV per atom and volumes by 1.5% on average. Its competing phases and elements may have used any of our builds. Put on one zero, their energies agreed within 0.13 meV per atom in nine of ten, but about one magnetic run in fifty ended in another state."}, "notes": ["A learned potential took the relaxation's first steps, and DFT finished it. No distortion of lower symmetry was looked for, except any that an order of spins or orbitals brings, so the crystal may be unstable against one.", "The values with spin–orbit coupling rest on a further run, with no atom moved. All the others leave it out. In our tests on six compounds, our DFT code and VASP differed by 0.01 eV per atom on average in the coupling's effect on the formation energy.", "The hull is built from a list of measured and predicted phases of these elements, in the same method. Most of those were relaxed by a learned potential and then loosely by DFT, which in a few left the potential's cell as it was.", "The states at the Fermi level are averaged over about 0.1 eV.", "A label such as Ba1 counts that element's sites, in the structure's order.", "Our list of phases has no other structure of this formula, so none was compared."], "structure": {"cell": {"a": 5.245, "b": 10.089, "c": 15.21}, "sites": [["Ba", "2a", 0, 0, 0], ["Ba", "4i", 0, 0, 0.2983], ["Hg", "4h", 0, 0.1822, 0.5], ["Hg", "8l", 0, 0.2865, 0.1422], ["Hg", "8l", 0, 0.3568, 0.3404], ["In", "2d", 0.5, 0, 0.5]], "relaxed_in": "r²SCAN", "before_relaxation": {"source": "a calculated one from the Materials Project", "space_group": "Immm", "cell": {"a": 5.364, "b": 10.14, "c": 15.558}, "sites": [["Ba", "2a", 0, 0, 0], ["Ba", "4i", 0, 0, 0.2989], ["Hg", "4h", 0, 0.1788, 0.5], ["Hg", "8l", 0, 0.2842, 0.1413], ["Hg", "8l", 0, 0.3554, 0.3378], ["In", "2d", 0.5, 0, 0.5]]}}, "values": {"formation_energy_eV_per_atom": -0.461, "energy_above_hull_meV_per_atom": 1, "cohesive_energy_eV_per_atom": 1.4, "band_gap_eV": 0.0, "states_at_fermi_level_per_eV_per_atom": 0.45, "unenhanced_sommerfeld_coefficient_mJ_per_K2_per_mol_of_atoms": 1.06, "density_g_per_cm3": 10.45, "volume_Å3_per_atom": 28.74, "magnetic_order": "none", "formation_energy_with_spin_orbit_eV_per_atom": -0.5, "band_gap_with_spin_orbit_eV": 0.0, "states_at_fermi_level_with_spin_orbit_per_eV_per_atom": 0.46, "dimensions_of_bonding": 3, "is_polar": false, "nearest_neighbours_Å": {"Hg–Hg": 2.89, "Hg–In": 3.05, "Ba–Hg": 3.51}, "neighbours": {"Ba1": "16 Hg (4 at 3.61, 8 at 3.85 and 4 at 4.14 Å)", "Ba2": "14 Hg at 3.51 to 3.74 Å", "Hg1": "7 Hg (2 at 3.00, 4 at 3.41 and 1 at 3.68 Å), 2 In at 3.20 Å and 4 Ba (2 at 3.58 and 2 at 4.14 Å)", "Hg2": "5 Hg (2 at 3.01, 1 at 3.10 and 2 at 3.41 Å), 1 In at 3.05 Å and 4 Ba (2 at 3.51, 1 at 3.61 and 1 at 3.74 Å)", "Hg3": "5 Hg at 2.89 to 3.10 Å and 5 Ba (3 at 3.66 and 2 at 3.85 Å)", "In": "8 Hg (4 at 3.05 and 4 at 3.20 Å) [distorted cube]"}, "lowest_mixture_of_other_formulas": [{"formula": "BaHg4", "space_group": "I4/m", "share_of_atoms": 0.536, "formation_energy_eV_per_atom": -0.436, "structure_is_from": "Alexandria"}, {"formula": "BaHg3", "space_group": "P6_3/mmc", "share_of_atoms": 0.286, "formation_energy_eV_per_atom": -0.493, "structure_is_from": "the Materials Project"}, {"formula": "BaHg2In2", "space_group": "I4/mmm", "share_of_atoms": 0.179, "formation_energy_eV_per_atom": -0.494, "structure_is_by_analogy": true}], "energy_above_that_mixture_meV_per_atom": 1}, "notes_on_the_results": {"notes": ["The formation energy is relative to bcc Ba, solid Hg and tetragonal In.", "The relaxed crystal is itself among the listed phases, one from the Materials Project, and the Materials Project or the COD lists a sample in its space group.", "No lower state came from starting with parallel spins."]}, "run_times": {"relaxation_and_ground_state": ["Our DFT code, r²SCAN single point, 2 runs (14 atoms): 22 s (96 k-points, light settings) and 28 s (45 k-points, spin-polarised) on 4 vCPUs (AMD EPYC).", "Our DFT code, r²SCAN single point, 3 runs (14 atoms): from 9 s (96 k-points, spin-polarised, light settings) to 14 s (288 k-points) on 16 vCPUs (AMD EPYC), summing to 35 s.", "Our DFT code, r²SCAN relaxation (14 atoms, 96 k-points, 4 steps): 13 s on 16 vCPUs (AMD EPYC).", "Our DFT code, r²SCAN single point with band energies (14 atoms, 135 k-points, bands at 116 k-points): 26 s on 16 vCPUs (AMD EPYC).", "Our DFT code, r²SCAN single point with density of states (14 atoms, 60 k-points, 480-point k-mesh for the density of states): 22 s on 16 vCPUs (AMD EPYC).", "Our DFT code, r²SCAN+SOC single point with density of states (14 atoms, 60 k-points, 480-point k-mesh for the density of states): 78 s on 16 vCPUs (AMD EPYC).", "Together these used 50 vCPU-minutes."]}}